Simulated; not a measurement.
{"formula": "CaCuSb", "space_group": "P6_3/mmc", "property": "point defect", "of": {"defect": "Li on Ca's site"}, "method": {"name": "r²SCAN supercell at one k-point, searched from several starting structures in PBEsol, corrected for its size, and set against HSE06's band edges", "program": "VASP 6.6.1, with our DFT code for the band edges and the permittivity, and pydefect 0.10.1 for the correction", "known_error": "Twenty-four acceptors' levels were 0.26 eV from measured ones on average, and mostly too deep; formation energies were 0.5 eV off for Schottky and Frenkel pairs, nearly all in halides, and a like calculation of neutral oxygen vacancies was 0.8 eV off; those tests had no host whose gap r²SCAN closes."}, "notes": ["Charges from +1 to −1 were calculated, in a supercell of 48 atoms whose images lie 11.3 Å apart. There, at one mean-value k-point, away from Γ, VASP relaxed six defect structures with PBEsol, and then, with r²SCAN, the best at each charge that the defect held. A relaxation stops, often at its first step in the second functional, once it is predicted to gain under 4 meV more in the first or 8 meV in the second, and that gain is counted. One that runs out of steps may have up to 50 meV left. The size correction (after Kumagai and Oba) uses a static permittivity of 18 to 24 by axis, from our DFT code's perturbation theory with r²SCAN. That functional gives this crystal next to no gap, so the permittivity is a rough one, from a coarse k-mesh that avoids the points of high symmetry, and with the response to a field in HSE06."], "caution": "Some of these results are doubtful; see the notes after them.", "values": {"host_band_gap_eV": 0.29, "stable_charges": [0, -1], "transition_levels": [{"charges": "0/-1", "above_valence_band_eV": 0.01, "below_conduction_band_eV": 0.29, "kind": "shallow acceptor"}], "formation_energy_with_fermi_level_at_valence_band_top_eV": {"0": -0.08, "-1": -0.07}, "formation_energy_with_fermi_level_in_mid_gap_eV": -0.22, "growth_for_these_energies": {"favours_the_defect": "most", "chemical_potentials_from_elements_at_0_K_eV": {"Li": -1.05, "Ca": -2.37}, "in_equilibrium_with": ["elemental Cu", "elemental Sb", "solid Li₇Cu₅Sb₅ from our own calculations"]}}, "structure": {"cell": {"a": 4.432, "c": 8.241}, "sites": [["Ca", "2a", 0, 0, 0], ["Cu", "2c", "1/3", "2/3", 0.25], ["Sb", "2d", "1/3", "2/3", 0.75]], "relaxed_in": "r²SCAN", "starting_structure": "a measured one from the Crystallography Open Database"}, "ground_state": {"method": "r²SCAN", "program": "our DFT code", "energy_above_hull_meV_per_atom": 0, "magnetic_order": "none"}, "notes_on_the_results": {"notes": ["Aligned by the mean electrostatic potential, HSE06's valence-band top lies 0.22 eV below r²SCAN's, and its conduction-band bottom 0.09 eV above r²SCAN's, whose bands overlap by 0.01 eV with the supercell's settings. Since its bands meet or nearly do, r²SCAN's edges needn't be the same states as HSE06's, so whatever rests on them is rough. Spin–orbit coupling is left out, and may narrow that gap by up to a few tenths of an eV. Unless it is said below, a deep level stays put while those edges move, so its depth changes by that edge's shift.", "The level (0/−1) is shallow: no deeper state of its hole was found by a search that began in PBEsol, and a hydrogen-like model with a calculated band mass of 0.17 free-electron masses binds it by under 0.01 eV.", "At a charge of −1, it has 6 Cu at 3.24 to 3.29 Å, 6 Sb at 3.26 to 3.30 Å and 8 Ca at 4.08 to 4.44 Å, where Ca had 6 Cu at 3.29 Å, 6 Sb at 3.29 Å and 8 Ca at 4.12 to 4.43 Å.", "When neutral it costs about nothing, so it mixes freely with the host.", "With so narrow a gap in r²SCAN the bands are far from parabolic, so the band mass is rough, and so is a shallow level's depth. Only the nearest neighbours are listed, so longer bonds may be left out.", "The remaining notes are on the crystal's structure and ground state.", "The ground state's bands, in r²SCAN, touch or overlap only slightly, and that functional can close a real gap.", "Spin–orbit coupling takes the ground state's density of states at the Fermi level from 0.02 to 0.06 per eV per atom."]}, "run_times": {"this_property": ["Our DFT code, r²SCAN single point (6 atoms, 75 k-points): 5 s on 4 vCPUs (AMD EPYC).", "Our DFT code, HSE06 single point with band energies (6 atoms, 144 k-points, bands at 1 k-point): 30 s on 16 vCPUs (AMD EPYC).", "Our DFT code, r²SCAN single point with band energies (6 atoms, 196 k-points, bands at 4 k-points): 7 s on 4 vCPUs (AMD EPYC).", "Our DFT code, r²SCAN DFPT permittivity and Born charges with their ground state, stopped by an error (6 atoms, 75 k-points): 73 s on 16 vCPUs (AMD EPYC).", "Our DFT code, HSE06 DFPT permittivity and Born charges with their ground state (6 atoms, 75 k-points): 12 min on 16 vCPUs (AMD EPYC).", "Our DFT code, r²SCAN DFPT Γ-point phonons with their ground state (6 atoms, 75 k-points): 8.6 min on 4 vCPUs (AMD EPYC).", "pydefect, finite-size charge corrections, 5 runs: 2 to 3 s each on 4 vCPUs (AMD EPYC), summing to 11 s.", "Its runs, timed or not, include those on the perfect crystal, and any on an element, but not those behind its hull of competing phases."]}}